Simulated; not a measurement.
{"formula": "YGa3(BO3)4", "space_group": "R32", "property": "Pockels effect", "method": {"name": "r²SCAN perturbation theory for χ⁽²⁾, the Raman tensors, the Born charges and the vibrations at Γ, in a clamped cell at 0 K and at low optical frequency", "program": "The DFT code, with our own scripts for combining those by Veithen, Gonze and Ghosez's formula", "known_error": "In our tests on ten bulk crystals with gaps over 1.5 eV in r²SCAN, a main entry was typically 16% from the measured one and 0.6 to 1.3 times it, but three or four times off against films of AlN and GaN, and other entries were rougher."}, "notes": ["r is in Voigt's notation, with x along a and z along c. Symmetry gives the entries that aren't listed, and all change sign in the inverted crystal.", "Each largest value is over all polarisations of the light and directions of the field. The field's sense, which isn't given, is the one that makes r positive, and its parts' signs follow that.", "A field E changes the refractive index n by −n³rE/2.", "The remaining notes are on the crystal's structure and ground state.", "The gap in r²SCAN is typically 20 to 30% too narrow, by our tests."], "values": {"largest_r_pm_per_V": 1.25, "largest_n3r_pm_per_V": 7.92, "largest_n3r_over_the_permittivity_along_the_field_pm_per_V": 0.72, "of_the_largest_r": {"light_polarised": "at θ = 86° from z and φ = 30° from x", "field": "along b", "electrons_part_pm_per_V": 0.7, "ions_part_pm_per_V": 0.55, "clamped_permittivity_along_the_field": 11.0, "vibrations_that_give_most": [{"frequency_cm-1": 336, "part_pm_per_V": 0.3, "kinetic_energy": "84% on O"}, {"frequency_cm-1": 406, "part_pm_per_V": 0.13, "kinetic_energy": "77% on O and 15% on Ga"}]}, "r_pm_per_V": {"r11": -1.24, "r41": -0.08}, "electrons_parts_pm_per_V": {"r11": -0.7, "r41": 0.0}, "ions_parts_pm_per_V": {"r11": -0.54, "r41": -0.08}, "refractive_indices_for_light_polarised": {"across c": 1.851, "along c": 1.769}}, "structure": {"cell": {"a": 9.45, "c": 7.433}, "sites": [["Y", "3a", 0, 0, 0], ["Ga", "9d", 0.5511, 0, 0], ["B", "3b", 0, 0, 0.5], ["B", "9e", 0.4465, 0, 0.5], ["O", "9e", 0.5919, 0, 0.5], ["O", "9e", 0.8543, 0, 0.5], ["O", "18f", 0.0272, 0.2123, 0.1832]], "relaxed_in": "r²SCAN", "starting_structure": "a calculated one from the Materials Project"}, "ground_state": {"method": "r²SCAN", "program": "dft", "energy_above_hull_meV_per_atom": 5, "magnetic_order": "none"}, "notes_on_the_results": {"notes": ["The electrons' response keeps r²SCAN's own gap, which is about 5.6 eV on its k-mesh, though a mesh can miss the band edges. The cell is clamped, as above its acoustic resonances, so the part that a piezoelectric strain adds is left out.", "The product n³r is largest for about the same light and field as r.", "The ratio of n³r to the clamped permittivity along the field is largest for about the same light and field as r."]}, "run_times": {"this_property": ["r²SCAN DFPT Raman tensors and χ⁽²⁾ with their ground state (20 atoms, 3×3×3 k-mesh, further k-points of its own for the field's response): 57 s on 16 vCPUs (Intel Xeon).", "r²SCAN DFPT Γ-point phonons, permittivity and Born charges with their ground state (20 atoms, 54 k-points, further k-points of its own for the field's response): 78 s on 4 vCPUs (AMD EPYC 9R45).", "Together these used 20 vCPU-minutes."]}}